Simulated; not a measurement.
{"formula": "Ba8La", "space_group": "I4/mmm", "property": "magnetic ground state among collinear orders", "method": {"name": "r²SCAN", "program": "dft", "known_error": "On metals with no moment on V to Ni or in an f shell in our tests, it told rightly whether a magnet has a net moment or is an antiferromagnet in 4 of 7, gave moments to 7 of 18 that have no magnetic order, and made weak magnets' moments several times too large. Its competing phases and elements may have used any of our builds. Put on one zero, their energies agreed within 0.13 meV per atom in nine of ten, but about one magnetic run in fifty ended in another state."}, "notes": ["The moments are spins alone, and a site's is that within a sphere whose radius is about 0.4 of its atom's shortest bond.", "A label such as Ba1 counts that element's sites, in the structure's order.", "The polarisation is averaged over about 0.1 eV.", "r²SCAN can give a metal moments that are too large, or that the real one lacks, and can choose the wrong order."], "caution": "Some of these results are doubtful; see the notes after them.", "values": {"magnetic_order": "ferromagnetic", "kind_of_order_is_decided_in_this_method": true, "net_moment_μB_per_formula_unit": 1.16, "magnetisation_T": 0.024, "site_moments_μB": {"Ba1": 0.11, "Ba2": 0.04, "La": 0.63}, "spin_polarisation_at_fermi_level_percent": 57, "list_of_orders": [{"order": "parallel spins", "energy_meV_per_magnetic_atom": 0}, {"order": "spins opposed in none of the La–La pairs at 6.16 Å and 1/4 at 10.05 Å", "energy_meV_per_magnetic_atom": 30}, {"order": "spins opposed in none of the La–La pairs at 6.16 Å and half at 10.05 Å (0.8 μB on La)", "energy_meV_per_magnetic_atom": 132}, {"order": "spins opposed in none of the La–La pairs at 6.16 Å and all at 10.05 Å (0.8 μB on La)", "energy_meV_per_magnetic_atom": 175}, {"order": "spins opposed in all of the La–La pairs at 6.16 Å and half at 10.05 Å (0.9 μB on La)", "energy_meV_per_magnetic_atom": 175}]}, "structure": {"cell": {"a": 13.661, "c": 6.046}, "sites": [["Ba", "8h", 0.3412, 0.3412, 0], ["Ba", "8i", 0.3252, 0, 0], ["La", "2a", 0, 0, 0]], "relaxed_in": "r²SCAN", "starting_structure": "a calculated one from the Alexandria database"}, "ground_state": {"method": "r²SCAN", "program": "dft", "energy_above_hull_meV_per_atom": 54}, "notes_on_the_results": {"notes": ["By their coarse meshes of k-points, the list's energies can be several meV off.", "Started from a learned potential's guess instead, DFT relaxes the crystal into another form, with space group Imm2 and 61.86 Å³ per atom, which is 4 meV per atom lower. That form is ferromagnetic, with moments of up to 0.06 μB within atomic spheres.", "This is the lowest state found from six collinear starts. The list's distances and energies, per La, are from rougher runs with fewer k-points, on the structure to which parallel spins first relaxed. With the two compared states relaxed and with the full k-points, the best other state lies 9.5 meV per La higher. The best other state turns over less often than the simplest orders do, as with two layers up and two down, or unevenly, as with one spin in four. Against parallel spins, the lowest of the simplest lies at +105 meV per La with the full k-points. The list leaves out the state without moments, which lies at +575.", "The best other state, which lay at +30 meV per La in the rougher runs, has relaxed into a structure that differs from the ground state's by a strain of up to 3.1% and shifts of up to 0.06 Å. A start with parallel spins that is relaxed from there reaches no clearly lower form."]}}